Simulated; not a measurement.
{"material": "amorphous Al₄₇P₂₈Si₂₅ oxide", "family": "silicate glasses and oxynitrides", "design": {"base": "Al", "second": "P", "second_percent": 28, "third": "Si", "third_percent": 25, "fourth": null, "fourth_percent": 0, "nitrogen": 0}, "nominal_atomic_percent": {"Al": 16.18, "O": 65.58, "P": 9.64, "Si": 8.61}, "method": "One cell of this glass, which learned potentials quenched from the melt and DFT then relaxed. One cell's values scatter about the glass's. Springs kept the hot anions from pairing. So fast a quench leaves more disorder than a real glass has, and the composition may really crystallise or unmix. VASP then calculated the cells in r²SCAN+rVV10 at one k-point, without spin. A cell counts as relaxed if no force is over 0.15 eV/Å. A learned potential proposes how the ions follow a strain or a field, and directions in which it slides are pinned. That can leave one cell's modulus a fifth too high. The moduli are Voigt's averages, an upper bound. Neighbours are counted within 1.32 times the cation's usual distance to its three nearest anions, and their means are over the cations. The mean bond length averages each kind of bond's median. The formation energy is from the elements' crystals and molecules, whose runs had their own cutoff and k-meshes, with no correction. The electrons' responses are plain r²SCAN's. The spectrum is of independent electrons on a finer mesh, with the empty bands raised by HSE06's shift. Tauc's line is fitted where α is 30,000 to 200,000 per cm, and no gap is given where it ends well below the cells' lowest transitions. The index is at 633 nm, from ε∞ in a finite field, with that spectrum's dispersion.", "check_against_measurements": {"summary": "Against measurements on dense films and bulk glasses of oxides and oxynitrides, this method's mean error, and its root-mean-square error in a change, were: density 1% low and 5% (45 cases); Young's modulus 18% low and 21% (29 cases); index 1% high and 3% (34 cases); dielectric constant κ 3% low and 37% (76 cases); Tauc gap 13% low and 23% (31 cases, and 1 with no value). Over amorphous materials of all sorts, they were 1% high and 2% for 50 bond lengths, and 1% high and 13% for 53 coordination numbers. No formation energy or thermal conductivity was compared.", "properties": {"density": {"bar": "met", "least_change_taken_as_resolved": "12%"}, "Young's modulus": {"bar": "missed, with an error in a change of 21% (23% among films), against a bar of 11% and 64% for predicting no change", "least_change_taken_as_resolved": "26%"}, "refractive index": {"bar": "missed, with an error in a change of 4.1% among films, against a bar of 3.5% and 19% for predicting no change", "least_change_taken_as_resolved": "7%"}, "dielectric constant κ": {"bar": "missed, with an error in a change of 37% (45% among films), against a bar of 15% and 90% for predicting no change", "least_change_taken_as_resolved": "57%"}, "Tauc gap": {"bar": "missed, with an error in a change of 23%, against a bar of 9% and 39% for predicting no change", "least_change_taken_as_resolved": "26%"}, "mean bond length": {"bar": "missed, with an error in a change of 2.7% among films, against a bar of 2% and 22% for predicting no change", "least_change_taken_as_resolved": "4%"}, "mean coordination number": {"bar": "missed, with an error in a change of 13% (15% among films), against a bar of 10% and 69% for predicting no change", "least_change_taken_as_resolved": "17%"}}}, "atoms_in_the_cell": {"Al": 17, "O": 66, "P": 9, "Si": 9}, "density_g_per_cm3": 2.534, "youngs_modulus_gpa": 86.609, "mean_coordination": 4.143, "mean_bond_length_angstrom": 1.672, "formation_energy_ev_per_atom": -2.923, "static_dielectric_constant": 4.944, "refractive_index": 1.524, "tauc_gap_ev": 6.744, "bulk_modulus_gpa": 60.003, "shear_modulus_gpa": 34.384, "electronic_dielectric_constant": 2.296, "hse06_gap_between_levels_at_gamma_ev": 6.189, "failures": [], "structure_from_the_learned_potential": {"cubic_cell_side_angstrom": 11.012, "positions_angstrom": {"Al": [[4.164, 7.801, 7.881], [2.742, 7.127, 5.18], [0.14, 5.768, 5.028], [10.831, 7.678, 10.583], [0.055, 5.365, 1.749], [1.657, 5.824, 7.571], [5.026, 6.215, 3.62], [1.733, 3.093, 6.319], [4.187, 9.374, 4.736], [2.017, 2.147, 1.328], [5.445, 0.972, 3.759], [5.345, 9.756, 10.509], [8.407, 6.579, 6.469], [10.119, 8.123, 2.551], [8.247, 3.663, 8.019], [5.182, 3.758, 10.285], [8.93, 4.475, 4.121]], "O": [[2.252, 8.825, 4.979], [4.122, 0.021, 4.326], [6.881, 9.761, 6.669], [3.642, 1.507, 1.221], [7.668, 5.344, 7.513], [8.841, 4.176, 9.591], [9.282, 7.885, 7.258], [0.547, 10.629, 4.086], [5.208, 0.689, 7.41], [0.935, 4.671, 6.433], [8.065, 5.145, 2.705], [3.197, 7.608, 9.362], [7.826, 6.577, 0.663], [5.337, 0.458, 10.647], [10.963, 7.942, 4.166], [9.303, 8.515, 10.599], [7.145, 2.375, 8.132], [5.445, 6.68, 7.766], [1.47, 8.23, 0.026], [0.475, 6.961, 6.711], [4.326, 9.193, 6.583], [3.748, 5.221, 2.763], [10.581, 6.988, 1.315], [5.321, 5.083, 4.886], [7.018, 0.842, 4.507], [10.612, 5.104, 3.418], [4.176, 7.546, 4.31], [5.316, 2.771, 3.918], [5.79, 2.688, 0.528], [3.981, 4.589, 0.171], [0.737, 1.056, 1.785], [5.811, 0.698, 2.061], [9.559, 3.058, 7.034], [5.404, 3.123, 6.378], [0.114, 9.387, 6.423], [0.509, 1.917, 5.955], [2.006, 2.796, 10.594], [10.545, 9.658, 1.929], [2.035, 2.636, 8.025], [7.304, 7.55, 5.528], [9.293, 0.885, 5.791], [6.165, 6.718, 2.469], [6.004, 9.27, 4.347], [10.633, 5.985, 9.791], [0.264, 8.365, 8.759], [9.409, 5.652, 5.429], [2.979, 6.784, 6.882], [6.686, 8.916, 0.136], [1.897, 5.804, 4.336], [5.242, 9.348, 8.774], [3.709, 9.386, 0.045], [2.856, 3.491, 5.046], [8.454, 9.69, 4.759], [7.413, 3.803, 4.977], [9.8, 2.98, 4.535], [0.1, 3.565, 9.301], [4.65, 2.837, 8.898], [6.268, 4.928, 9.672], [1.66, 5.456, 1.151], [7.473, 7.262, 9.237], [8.437, 7.647, 2.854], [10.292, 4.247, 0.602], [9.379, 0.621, 3.131], [1.946, 3.384, 2.603], [3.604, 7.104, 0.816], [2.137, 4.899, 9.005]], "P": [[2.946, 8.104, 10.801], [5.134, 1.353, 0.867], [7.652, 6.517, 2.188], [7.143, 9.044, 5.29], [10.186, 4.56, 10.133], [1.687, 3.437, 9.272], [10.757, 8.203, 7.371], [5.899, 3.658, 5.008], [10.039, 2.243, 5.84]], "Si": [[5.6, 2.241, 7.776], [3.22, 5.535, 1.13], [7.837, 7.929, 10.661], [0.686, 9.247, 4.855], [5.438, 10.132, 7.375], [6.602, 6.055, 8.638], [10.85, 0.046, 2.633], [2.591, 4.323, 3.709], [8.498, 0.341, 4.445]]}}, "structure_relaxed_by_dft": {"cubic_cell_side_angstrom": 11.028, "positions_angstrom": {"Al": [[4.172, 7.815, 7.888], [2.747, 7.144, 5.188], [0.144, 5.785, 5.045], [10.853, 7.679, 10.593], [0.058, 5.372, 1.761], [1.672, 5.829, 7.574], [5.028, 6.231, 3.624], [1.726, 3.093, 6.335], [4.186, 9.393, 4.737], [2.02, 2.156, 1.331], [5.45, 0.982, 3.764], [5.348, 9.766, 10.522], [8.415, 6.583, 6.472], [10.151, 8.129, 2.557], [8.26, 3.678, 8.029], [5.177, 3.761, 10.29], [8.954, 4.487, 4.125]], "O": [[2.258, 8.843, 4.994], [4.129, 0.024, 4.323], [6.885, 9.757, 6.682], [3.645, 1.519, 1.205], [7.678, 5.352, 7.522], [8.857, 4.192, 9.597], [9.305, 7.879, 7.257], [0.539, 10.647, 4.105], [5.229, 0.696, 7.406], [0.933, 4.675, 6.442], [8.1, 5.157, 2.704], [3.224, 7.61, 9.378], [7.833, 6.587, 0.67], [5.336, 0.45, 10.674], [10.985, 7.95, 4.175], [9.323, 8.515, 10.617], [7.149, 2.396, 8.154], [5.465, 6.707, 7.76], [1.484, 8.223, 0.01], [0.486, 6.964, 6.71], [4.334, 9.208, 6.587], [3.751, 5.235, 2.768], [10.608, 6.996, 1.317], [5.318, 5.091, 4.886], [7.021, 0.847, 4.509], [10.644, 5.111, 3.432], [4.177, 7.565, 4.307], [5.325, 2.779, 3.93], [5.792, 2.685, 0.51], [3.984, 4.584, 0.176], [0.744, 1.06, 1.797], [5.808, 0.719, 2.065], [9.557, 3.067, 7.033], [5.423, 3.138, 6.381], [0.113, 9.387, 6.438], [0.491, 1.928, 5.967], [1.999, 2.811, 10.616], [10.568, 9.67, 1.946], [2.012, 2.64, 8.048], [7.327, 7.56, 5.527], [9.294, 0.895, 5.795], [6.193, 6.718, 2.493], [6.009, 9.28, 4.365], [10.643, 5.993, 9.806], [0.26, 8.352, 8.766], [9.427, 5.661, 5.438], [2.99, 6.797, 6.892], [6.691, 8.922, 0.126], [1.907, 5.816, 4.349], [5.238, 9.37, 8.787], [3.721, 9.379, 0.056], [2.856, 3.492, 5.063], [8.456, 9.706, 4.771], [7.419, 3.829, 4.974], [9.801, 2.983, 4.54], [0.095, 3.577, 9.329], [4.644, 2.841, 8.901], [6.256, 4.936, 9.676], [1.658, 5.456, 1.155], [7.489, 7.258, 9.254], [8.468, 7.655, 2.849], [10.299, 4.27, 0.605], [9.394, 0.617, 3.142], [1.965, 3.385, 2.609], [3.606, 7.098, 0.81], [2.136, 4.904, 9.017]], "P": [[2.96, 8.099, 10.812], [5.135, 1.358, 0.863], [7.675, 6.525, 2.195], [7.15, 9.052, 5.301], [10.196, 4.572, 10.153], [1.679, 3.446, 9.294], [10.776, 8.199, 7.377], [5.909, 3.673, 5.013], [10.04, 2.252, 5.845]], "Si": [[5.607, 2.252, 7.779], [3.22, 5.529, 1.136], [7.852, 7.935, 10.675], [0.689, 9.262, 4.869], [5.442, 10.15, 7.385], [6.607, 6.063, 8.644], [10.868, 0.049, 2.644], [2.594, 4.33, 3.723], [8.503, 0.341, 4.45]]}}, "run_times": ["melt and quench on the learned potential PET-MAD-S 1.6 (with VASP's single points, to correct its pressure), 6 runs (99 to 102 atoms): 2,690 to 3,751 s each on 4 vCPUs (Intel Xeon).", "r²SCAN+rVV10 relaxation in VASP, 6 runs (99 to 102 atoms): 267 to 407 s each on 16 vCPUs (AMD EPYC, Intel Xeon).", "r²SCAN response to a field in VASP, 4 runs (99 to 102 atoms): 607 to 1,453 s each on 16 vCPUs (AMD EPYC, Intel Xeon).", "r²SCAN response to a field in VASP (again, by damped steps, as the Born charges had missed their sum rule), 4 runs (99 to 102 atoms): 1,517 to 3,024 s each on 16 vCPUs (AMD EPYC).", "r²SCAN+rVV10 force constants in VASP, 4 runs (99 to 102 atoms): 483 to 672 s each on 16 vCPUs (AMD EPYC, Intel Xeon).", "r²SCAN+rVV10 elastic constants in VASP, 5 runs (99 to 102 atoms): 871 to 1,431 s each on 16 vCPUs (AMD EPYC).", "HSE06 levels in VASP, 4 runs (99 to 102 atoms): 114 to 168 s each on 16 vCPUs (AMD EPYC, Intel Xeon).", "r²SCAN optical spectrum in VASP, 4 runs (99 to 102 atoms): 436 to 849 s each on 16 vCPUs (AMD EPYC, Intel Xeon).", "r²SCAN+rVV10 elastic constants in VASP, with no result: 1,143 s on 16 vCPUs (AMD EPYC)."]}